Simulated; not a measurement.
{"formula": "RuSbP", "space_group": "Pmn2_1", "property": "band gap", "method": {"name": "HSE06, without phonons or spin–orbit coupling, but for the values that name the coupling", "program": "dft", "known_error": "In our tests on 13 compounds of Ru, Rh or Os without moments, to which it gave under 2.3 eV, HSE06's gap was always wider than the measured one, by 0.35 eV on average."}, "notes": ["HSE06's band edges were sought on its k-mesh, at points where the ground state's bands lie at or near their edges, and where its own levels pointed to a narrower gap. So a place that symmetry doesn't fix is usually taken from those bands, and is only rough.", "The change that spin–orbit coupling makes to the gap is from HSE06 made self-consistent with it.", "Coordinates of k are in the reciprocal axes of the conventional cell."], "structure": {"cell": {"a": 3.066, "b": 5.561, "c": 6.306}, "sites": [["Ru", "2a", 0, 0.2139, 0], ["Sb", "2a", 0, 0.413, 0.3786], ["P", "2a", 0, 0.063, 0.6466]], "relaxed_in": "r²SCAN", "starting_structure": "a calculated one from the Open Quantum Materials Database"}, "values": {"band_gap_eV": 0.67, "gap_type": "indirect", "valence_top_at": "near k = (0.09, 0.42, 0)", "conduction_bottom_at": "near k = (0.26, 0, 0)", "least_direct_gap_eV": 1.31, "least_direct_gap_at": "near k = (0.28, 0.02, 0.31)", "band_gap_with_spin_orbit_eV": 0.61, "least_direct_gap_with_spin_orbit_eV": 1.28}, "ground_state": {"method": "r²SCAN", "program": "dft", "energy_above_hull_meV_per_atom": 61, "band_gap_eV": 0.28, "band_gap_with_spin_orbit_eV": 0.22, "magnetic_order": "none"}, "run_times": {"this_property": ["HSE06 single point with band energies, 2 runs (6 atoms): 14 s (32 k-points, bands at 3 k-points) and 25 s (180 k-points, bands at 9 k-points) on 16 vCPUs (AMD EPYC).", "HSE06+SOC single point with band energies (6 atoms, 32 k-points, bands at 3 k-points): 53 s on 16 vCPUs (AMD EPYC).", "Together these used 25 vCPU-minutes."]}}